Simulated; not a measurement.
{"formula": "Ba3CaSn2O9", "space_group": "P-3m1", "property": "magnetic ground state among collinear orders", "method": {"name": "r²SCAN", "program": "dft", "known_error": "On oxides and halides that come out as metals without a U in our tests, it told rightly whether a magnet has a net moment or is an antiferromagnet in 25 of 44, and gave moments to 32 of 38 that have no magnetic order. Its competing phases and elements may have used any of our builds. Put on one zero, their energies agreed within 0.13 meV per atom in nine of ten, but about one magnetic run in fifty ended in another state."}, "notes": ["The moments are spins alone, and a site's is that within a sphere whose radius is about 0.4 of its atom's shortest bond.", "A label such as O1 counts that element's sites, in the structure's order.", "The values with spin–orbit coupling rest on a further run, with no atom moved and the spins started along c. All the others leave it out.", "r²SCAN can give a metal moments that are too large, or that the real one lacks, and can choose the wrong order."], "caution": "Some of these results are doubtful; see the notes after them.", "structure": {"cell": {"a": 5.927, "c": 7.493}, "sites": [["Ba", "1a", 0, 0, 0], ["Ba", "2d", "1/3", "2/3", 0.3359], ["Ca", "1b", 0, 0, 0.5], ["Sn", "2d", "1/3", "2/3", 0.8449], ["O", "3e", 0.5, 0, 0], ["O", "6i", 0.1749, 0.8251, 0.6812]], "relaxed_in": "r²SCAN", "starting_structure": "a calculated one from the Alexandria database"}, "values": {"magnetic_order": "ferromagnetic", "kind_of_order_is_decided_in_this_method": false, "net_moment_μB_per_formula_unit": 2.0, "magnetisation_T": 0.1, "site_moments_μB": {"O1": 0.06, "O2": 0.29}, "spin_polarisation_at_fermi_level_percent": -100, "whole_band_gap_of_the_insulating_spin_eV": 3.94, "with_spin_orbit": {"sizes_of_spin_moments_μB": {"O": {"from": 0.07, "to": 0.29}}, "net_spin_moment_μB_per_formula_unit": 2.0}, "without_it_on_the_same_k_points": {"sizes_of_spin_moments_μB": {"O": {"from": 0.07, "to": 0.29}}, "net_spin_moment_μB_per_formula_unit": 2.0}, "list_of_orders": [{"order": "parallel spins", "energy_meV_per_magnetic_atom": 0}, {"order": "spins opposed in none of the O2–O2 pairs at 3.11 Å, none at 3.26 Å and all at 5.10 Å", "energy_meV_per_magnetic_atom": 2.5}, {"order": "spins opposed in none of the O2–O2 pairs at 3.11 Å, all at 3.26 Å and none at 5.10 Å", "energy_meV_per_magnetic_atom": 4.1}, {"order": "spins opposed in none of the O2–O2 pairs at 3.11 Å, all at 3.26 Å and all at 5.10 Å", "energy_meV_per_magnetic_atom": 6.5}]}, "ground_state": {"method": "r²SCAN", "program": "dft", "energy_above_hull_meV_per_atom": 115}, "notes_on_the_results": {"notes": ["By their coarse meshes of k-points, the list's energies can be several meV off.", "The polarisation is averaged over about 0.1 eV, and is negative since it favours the minority spin.", "The magnetic order is undecided, since the lowest states are too close to rank with confidence. One of them has opposed spins and no net moment, and the values are for another.", "This is the lowest state found from 14 collinear starts. The list's distances and energies, per magnetic atom, are from rougher runs with fewer k-points, on the structure relaxed from parallel spins. With the two compared states relaxed and with the full k-points, the best other state lies 2.3 meV per magnetic atom higher. The list leaves out further states, from +22 up. The atoms that count as magnetic here are 2/3 of the O.", "The ground state's Fermi level lies about 0.3 eV below a gap of about 3.3 eV, with 2 holes between them for every 15 atoms. It is a half-metal, with its gap in the majority spin. The crystal's carriers and moments are those of holes in its anions' p bands. A functional without exact exchange spreads such holes too far, and so can a hybrid on the same symmetric structure. A real crystal would probably trap them, on single anions or in bonds between two, and not be a magnetic metal."]}}